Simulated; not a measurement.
{"formula": "K2PdF4", "space_group": "C2/m", "property": "band gap under pressure", "method": {"name": "r²SCAN, from cells of slightly less and more volume with the shape and atoms relaxed, at 0 K", "program": "dft", "known_error": "In our tests of r²SCAN on nine mostly stiff crystals without moments, the gap's dE/d ln V was on average 1.0 eV from the measured one and its dE/dP 7 meV per GPa, though a soft crystal's error per GPa can be many times that."}, "notes": ["The remaining notes are on the crystal's structure and ground state.", "In our tests on compounds of Rh, Ir, Pd, Pt or Au with oxygen or a halogen, the gap in r²SCAN was typically 30 to 50% narrower than HSE06's, which may itself be too wide."], "caution": "Some of these results are doubtful; see the notes after them.", "values": {"gap_slope_with_pressure_meV_per_GPa": 17.6, "gap_slope_with_log_volume_eV": -0.51, "least_direct_gap_slope_with_log_volume_eV": -0.42, "hydrostatic_bulk_modulus_GPa": 29.0}, "structure": {"cell": {"a": 9.47, "b": 5.909, "c": 4.292, "beta": 91.38}, "sites": [["K", "4i", 0.3484, 0, 0.2787], ["Pd", "2a", 0, 0, 0], ["F", "8j", 0.1078, 0.2394, 0.2209]], "relaxed_in": "r²SCAN", "starting_structure": "a calculated one from the Materials Project"}, "ground_state": {"method": "r²SCAN", "program": "dft", "energy_above_hull_meV_per_atom": 0, "band_gap_eV": 2.5, "magnetic_order": "none"}, "notes_on_the_results": {"notes": ["With 2% less and more volume (steps of 0.02 in ln V), and the shape and atoms relaxed, the pressure changes by +0.61 and −0.55 GPa, which is a bulk modulus of 29.0 GPa. Each 1% of volume changes a by 0.55%, b by 0.17% and c by 0.29%, and the angles too.", "The r²SCAN gap changes by +11 meV when squeezed and by −10 meV when stretched, so dE/d ln V is −0.51 eV and dE/dP is 17.6 meV per GPa.", "The least direct gap changes by +9 meV when squeezed and by −8 meV when stretched, so its dE/d ln V is −0.42 eV and its dE/dP is 14.5 meV per GPa.", "A slope of under 1 eV in the volume is within the method's error, so even its sign is unsure."]}, "run_times": {"this_property": ["r²SCAN relaxation in a fixed cell, 9 runs (7 atoms, 320 k-points): from 6 s (1 step) to 12 s (3 steps) on 16 vCPUs (AMD EPYC), summing to 79 s.", "r²SCAN single point with band energies, 3 runs (7 atoms, bands at 69 k-points): from 8 s to 12 s (both of those: 80 k-points) on 4 vCPUs (AMD EPYC), summing to 29 s.", "Together these used 23 vCPU-minutes."]}}